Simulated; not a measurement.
{"formula": "LaScAgIn", "space_group": "F-43m", "property": "relaxed structure and formation energy", "method": {"name": "r²SCAN", "program": "dft", "known_error": "On alloys and other crystals with few anions or none in our tests, it missed measured formation enthalpies by 0.05 eV per atom and volumes by 1.5% on average. Its competing phases and elements may have used any of our builds. Put on one zero, their energies agreed within 0.13 meV per atom in nine of ten, but about one magnetic run in fifty ended in another state."}, "notes": ["A learned potential took the relaxation's first steps, and DFT finished it. No distortion of lower symmetry was looked for, except any that an order of spins or orbitals brings, so the crystal may be unstable against one.", "The hull is built from a list of measured and predicted phases of these elements, in the same method. Most of those were relaxed by a learned potential and then loosely by DFT, which in a few left the potential's cell as it was.", "In our tests the cohesive energies of 22 transition metals missed by 0.4 eV per atom on average, and a compound carries its elements' errors in proportion.", "The states at the Fermi level are averaged over about 0.1 eV.", "Our list of phases has no other structure of this formula, so none was compared."], "structure": {"cell": {"a": 7.443}, "sites": [["La", "4a", 0, 0, 0], ["Sc", "4b", 0.5, 0.5, 0.5], ["Ag", "4c", 0.25, 0.25, 0.25], ["In", "4d", 0.75, 0.75, 0.75]], "relaxed_in": "r²SCAN", "before_relaxation": {"source": "a calculated one from the Alexandria database", "space_group": "F-43m", "cell": {"a": 7.458}, "sites": [["La", "4a", 0, 0, 0], ["Sc", "4b", 0.5, 0.5, 0.5], ["Ag", "4c", 0.25, 0.25, 0.25], ["In", "4d", 0.75, 0.75, 0.75]]}}, "values": {"formation_energy_eV_per_atom": -0.382, "energy_above_hull_meV_per_atom": 81, "cohesive_energy_eV_per_atom": 3.69, "band_gap_eV": 0.0, "states_at_fermi_level_per_eV_per_atom": 0.79, "unenhanced_sommerfeld_coefficient_mJ_per_K2_per_mol_of_atoms": 1.86, "density_g_per_cm3": 6.55, "volume_Å3_per_atom": 25.77, "magnetic_order": "none", "dimensions_of_bonding": 3, "is_polar": false, "nearest_neighbours_Å": {"La–Ag": 3.22, "La–In": 3.22, "Sc–Ag": 3.22}, "neighbours": {"La": "4 Ag at 3.22 Å, 4 In at 3.22 Å and 6 Sc at 3.72 Å", "Sc": "4 Ag at 3.22 Å, 4 In at 3.22 Å and 6 La at 3.72 Å", "Ag": "4 Sc at 3.22 Å, 4 La at 3.22 Å and 6 In at 3.72 Å", "In": "4 La at 3.22 Å, 4 Sc at 3.22 Å and 6 Ag at 3.72 Å"}, "lowest_mixture_of_other_formulas": [{"formula": "ScAg", "space_group": "Pm-3m", "share_of_atoms": 0.5, "formation_energy_eV_per_atom": -0.266, "structure_is_from": "the Materials Project"}, {"formula": "LaIn", "space_group": "I4/mmm", "share_of_atoms": 0.5, "formation_energy_eV_per_atom": -0.66, "structure_is_from": "our own calculations"}], "energy_above_that_mixture_meV_per_atom": 81}, "notes_on_the_results": {"notes": ["The formation energy is relative to double hcp La, hcp Sc (ferromagnetic in r²SCAN, unlike the real metal; the moments lower that metal by about 40 meV per Sc atom), fcc Ag and tetragonal In.", "No lower state came from starting with parallel or opposed spins. The first, coarse run had moments, which died in the relaxation."]}, "run_times": {"relaxation_and_ground_state": ["The learned potential PET-MAD, first guess at the structure, which DFT may not use (4 atoms): 16 s on 4 vCPUs (AMD EPYC).", "r²SCAN single point, 9 runs: from 4 s (4 atoms, 432 k-points, light settings) to 25 s (8 atoms, 256 k-points, spin-polarised, light settings) on 4 vCPUs (AMD EPYC), summing to 91 s.", "r²SCAN relaxation, 3 runs (4 atoms): from 13 s to 19 s (both of those: 7×7×7 k-mesh, spin-polarised, 4 steps) on 4 vCPUs (AMD EPYC), summing to 46 s.", "r²SCAN single point with band energies (4 atoms, 432 k-points, bands at 83 k-points): 8 s on 4 vCPUs (AMD EPYC).", "Together these used 11 vCPU-minutes."]}}